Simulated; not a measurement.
{"formula": "Ba4Nb2O9", "space_group": "P-3m1", "property": "phonon spectrum", "method": {"name": "harmonic phonons by finite displacements in r²SCAN", "program": "Our DFT code for the forces and phonopy 4.13 for the interpolation, with our own scripts for the force constants and sums", "known_error": "In our tests of r²SCAN, 11 of 136 crystals with a measured structure had an imaginary mode, and in 7 crystals whose lowest mode was at 20i to 73i cm⁻¹, VASP's lay within 9 cm⁻¹ of it."}, "notes": ["The force constants are from frozen waves at 4 distinct wavevectors, on a superlattice that is at least 11 Å across.", "The LO–TO splitting is from Born charges and ε∞ found by perturbation theory in our DFT code with r²SCAN.", "The zone's boundary is listed only where a wave doubles the cell.", "The dispersion's lines are in the reciprocal axes of the conventional cell, and run from Γ up to the wave that doubles the primitive cell. A point with * is interpolated, which is least sure for the lowest branches, and can make a real mode imaginary. At ζ = 0 the longitudinal modes have their shift for that direction.", "A negative frequency is an imaginary one.", "The remaining notes are on the crystal's structure and ground state.", "In a wide-gap oxide of Ti, V, Nb, Ta, Mo or W, the gap in r²SCAN is typically 0 to 15% below the measured edge of absorption, by our tests."], "caution": "Some of these results are doubtful; see the notes after them.", "values": {"has_imaginary_modes": true, "most_imaginary_frequency_cm-1": -96, "most_imaginary_at": "Γ", "highest_frequency_cm-1": 822, "optical_frequencies_at_gamma_cm-1": [-96, -70, -70, 52, 74, 74, 96, 96, 98, 101, 101, 104, 112, 112, 129, 133, 133, 165, 165, 167, 228, 231, 237, 237, 262, 262, 311, 319, 319, 382, 382, 388, 425, 449, 449, 523, 615, 615, 634, 634, 787, 818], "frequencies_at_zone_boundary_cm-1": {"A": [-95, -64, -64, 48, 52, 52, 56, 56, 64, 98, 101, 101, 105, 106, 106, 114, 114, 133, 133, 139, 154, 154, 169, 228, 247, 247, 248, 257, 257, 314, 314, 370, 383, 383, 391, 426, 450, 450, 620, 620, 623, 629, 629, 810, 822], "L": [-37, 35, 58, 62, 72, 77, 81, 83, 88, 94, 102, 103, 110, 120, 126, 141, 144, 145, 169, 181, 184, 193, 194, 195, 239, 240, 278, 282, 301, 328, 331, 334, 353, 389, 407, 419, 443, 453, 482, 619, 633, 675, 738, 782, 801], "M": [-25, 56, 63, 70, 71, 79, 80, 87, 89, 90, 96, 104, 110, 112, 131, 134, 143, 144, 162, 178, 182, 194, 195, 204, 232, 235, 279, 288, 304, 328, 331, 338, 352, 392, 409, 423, 444, 448, 484, 620, 631, 661, 764, 785, 790]}, "dispersion_cm-1": {"(ζ, 0, 0)": {"ζ = 0": [-96, -70, 0, 0, 0, 52, 70, 74, 74, 96, 98, 99, 101, 104, 111, 112, 112, 129, 133, 158, 165, 167, 227, 228, 231, 237, 262, 262, 311, 319, 319, 346, 382, 382, 388, 425, 449, 462, 523, 615, 634, 634, 742, 787, 818], "ζ = 1/4*": [-59, -33, 44, 50, 68, 71, 76, 84, 86, 94, 97, 98, 103, 105, 121, 122, 128, 140, 153, 160, 163, 171, 216, 221, 237, 244, 253, 286, 304, 314, 324, 347, 374, 378, 406, 422, 447, 456, 500, 618, 632, 651, 751, 786, 806], "ζ = 1/2": [-25, 56, 63, 70, 71, 79, 80, 87, 89, 90, 96, 104, 110, 112, 131, 134, 143, 144, 162, 178, 182, 194, 195, 204, 232, 235, 279, 288, 304, 328, 331, 338, 352, 392, 409, 423, 444, 448, 484, 620, 631, 661, 764, 785, 790]}, "(ζ, ζ, 0)": {"ζ = 0": [-96, -70, 0, 0, 0, 52, 70, 74, 74, 96, 98, 99, 101, 104, 111, 112, 112, 129, 133, 158, 165, 167, 227, 228, 231, 237, 262, 262, 311, 319, 319, 346, 382, 382, 388, 425, 449, 462, 523, 615, 634, 634, 742, 787, 818], "ζ = 1/3*": [48, 66, 66, 70, 79, 79, 83, 90, 92, 92, 95, 95, 107, 120, 120, 138, 138, 144, 183, 183, 192, 196, 196, 207, 219, 270, 280, 280, 304, 316, 316, 343, 343, 408, 408, 421, 440, 464, 464, 624, 624, 665, 770, 784, 784], "ζ = 1/2": [-25, 56, 63, 70, 71, 79, 80, 87, 89, 90, 96, 104, 110, 112, 131, 134, 143, 144, 162, 178, 182, 194, 195, 204, 232, 235, 279, 288, 304, 328, 331, 338, 352, 392, 409, 423, 444, 448, 484, 620, 631, 661, 764, 785, 790]}, "(0, 0, ζ)": {"ζ = 0": [-96, -70, -70, 0, 0, 0, 52, 74, 74, 96, 96, 98, 101, 101, 104, 112, 112, 129, 133, 133, 165, 165, 207, 228, 231, 237, 237, 262, 262, 319, 319, 374, 382, 382, 388, 425, 449, 449, 615, 615, 623, 634, 634, 815, 818], "ζ = 1/4*": [-95, -67, -67, 28, 28, 43, 50, 69, 69, 98, 100, 100, 102, 102, 106, 113, 113, 131, 133, 133, 160, 160, 188, 228, 241, 241, 242, 260, 260, 316, 316, 372, 382, 382, 390, 426, 450, 450, 617, 617, 623, 632, 632, 812, 821], "ζ = 1/2": [-95, -64, -64, 48, 52, 52, 56, 56, 64, 98, 101, 101, 105, 106, 106, 114, 114, 133, 133, 139, 154, 154, 169, 228, 247, 247, 248, 257, 257, 314, 314, 370, 383, 383, 391, 426, 450, 450, 620, 620, 623, 629, 629, 810, 822]}}, "density_of_states": {"bin_width_cm-1": 50, "percent_of_modes": [3, 20, 15, 9, 7, 7, 7, 5, 7, 4, 1, 0, 5, 2, 1, 4, 1], "percent_imaginary": 2.2}, "mean_frequency_cm-1": null, "zero_point_energy_meV_per_atom": null, "vibrational_entropy_J_per_K_mol_atoms": null, "isochoric_heat_capacity_J_per_K_mol_atoms": null}, "structure": {"cell": {"a": 5.941, "c": 8.32}, "sites": [["Ba", "1a", 0, 0, 0], ["Ba", "1b", 0, 0, 0.5], ["Ba", "2d", "1/3", "2/3", 0.2539], ["Nb", "2d", "1/3", "2/3", 0.8375], ["O", "3e", 0.5, 0, 0], ["O", "6i", 0.1747, 0.8253, 0.7251]], "relaxed_in": "r²SCAN", "starting_structure": "a calculated one from the Materials Project"}, "ground_state": {"method": "r²SCAN", "program": "our DFT code", "energy_above_hull_meV_per_atom": 26, "magnetic_order": "none"}, "notes_on_the_results": {"notes": ["There are imaginary modes at 4 of the 4 wavevectors that were calculated. The lowest calculated mode is 96i cm⁻¹ at Γ. It has 100% of its kinetic energy on O, and moves the atoms mostly perpendicular to c. O moves furthest. So the crystal would distort at 0 K, unless zero-point motion prevents it. Heat can make such a structure stable, which harmonic phonons can't show.", "The optical frequencies at Γ are without the shift of the longitudinal modes, which takes none above the highest.", "The sums over the modes don't count as values, since they need every mode to be real. With every imaginary mode, which is 2.2% of all, taken as a real one of the same size, the sums over the zone give a mean frequency of 272 cm⁻¹, a zero-point energy of 50.6 meV per atom, and at 298 K an entropy of 28.5 and a heat capacity of 20.8 J/(K·mol of atoms). The lowest gap in the spectrum runs from 426 to 440 cm⁻¹.", "The remaining notes are on the crystal's structure and ground state.", "The crystal lies 26 meV per atom above another structure of this formula, one from the Materials Project in space group P6_3/m."]}, "run_times": {"this_property": ["Our DFT code, r²SCAN single point, 17 runs (15 atoms, 4×4×4 k-mesh): 13 to 26 s each on 4 vCPUs (AMD EPYC), summing to 6.9 min.", "Our DFT code, r²SCAN single point, 36 runs (30 atoms, 32 k-points): 15 to 26 s each on 16 vCPUs (AMD EPYC), summing to 12 min.", "Our DFT code, r²SCAN DFPT permittivity and Born charges with their ground state (15 atoms, 36 k-points, further k-points of its own for the field's response): 17 s on 16 vCPUs (AMD EPYC).", "phonopy, phonon spectrum and thermal properties from given force constants (15 atoms): 12 s on 4 vCPUs (Intel Xeon).", "phonopy, phonon density of states from given force constants (15 atoms): 6 s on 4 vCPUs (Intel Xeon).", "phonopy, phonon dispersion from given force constants (15 atoms): 2 s on 4 vCPUs (Intel Xeon).", "Together these used 3.7 vCPU-hours."]}}